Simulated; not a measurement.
{"formula": "Au2BiAs", "space_group": "R-3m", "property": "band gap", "method": {"name": "HSE06, without phonons or spin–orbit coupling, but for the values that name the coupling", "program": "dft", "known_error": "In our tests HSE06 closed several narrow gaps, of up to 0.3 eV, and an optical one of 0.75 eV. A zero can also be false where the real crystal has a lower symmetry."}, "structure": {"cell": {"a": 4.049, "c": 18.809}, "sites": [["Au", "6c", 0, 0, 0.2373], ["Bi", "3a", 0, 0, 0], ["As", "3b", 0, 0, 0.5]], "relaxed_in": "r²SCAN", "starting_structure": "a calculated one from the Alexandria database"}, "values": {"band_gap_eV": 0.0, "band_gap_with_spin_orbit_eV": 0.0}, "ground_state": {"method": "r²SCAN", "program": "dft", "energy_above_hull_meV_per_atom": 105, "band_gap_eV": 0.0, "band_gap_with_spin_orbit_eV": 0.0, "magnetic_order": "none"}, "notes_on_the_results": {"notes": ["When HSE06 is made self-consistent with spin–orbit coupling, there is still no gap."]}, "run_times": {"this_property": ["HSE06 single point with band energies (4 atoms, 196 k-points, bands at 8 k-points): 19 s on 16 vCPUs (AMD EPYC).", "r²SCAN+SOC single point with band energies (4 atoms, 320 k-points, with a search for the band edges over many further k-points): 9 s on 16 vCPUs (AMD EPYC).", "HSE06+SOC single point with band energies (4 atoms, 196 k-points, bands at 3 k-points): 2.5 min on 16 vCPUs (Intel Xeon).", "Together these used 48 vCPU-minutes."]}}